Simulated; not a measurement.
{"material": "amorphous P₀.₉Pr₀.₁O₂.₄ on GaN", "family": "amorphous insulators on GaN and silicon carbide", "design": {"channel": "GaN", "host": "P", "guest": "Pr", "share": 0.1, "nitrogen": 0}, "what": "one cell of amorphous P₀.₉Pr₀.₁O₂.₄", "formula": "Pr3O77P29", "method": "Quenched from the melt with the learned potential PET-MAD, which also gave the vibrations, and relaxed with its cell in r²SCAN (our DFT code). The gap with vibrations is from one snapshot, so its difference from the gap at rest is noisy. A gap is at Γ. It passes over one filled level for every 20 anions, and up to as many empty ones that are spread over fewer than ten atoms. The optical permittivity is from r²SCAN in VASP.", "check_against_measurements": {"summary": "Barriers for holes were compared with 18 photoemission values from three groups, mostly of simple oxides on GaN. A change of insulator within one group's values was 0.63 eV off, against 1.03 eV for predicting no change, but among the metal oxides alone it was hardly better than predicting no change. Barriers for electrons failed the same check (1.6 eV off, no better than no change), and oxynitrides, the interface's own dipole and the other properties are unchecked.", "properties": {"barrier for holes": {"bar": "missed, with an error in a change of 0.63 eV, where 0.5 was allowed and predicting no change gives 1.03", "least_change_taken_as_resolved": "0.65 eV"}}, "failed": {"barrier for electrons": "an error in a change of 1.63 eV, against a bar of 0.50 and 1.60 for predicting no change"}}, "known_limit": "Against 12 measured cases on GaN and SiC, ten of this method's conduction edges were within about 0.8 eV, as often high as low. MgO's was about 3 eV too low, and that of an oxide of Al and Ti 1.5 eV too high. So a change in the barrier for electrons between insulators was no better than predicting none. Where our DFT code holds a lanthanide's 4f shell in the core, it uses pslibrary's PAW files with an added f projector. That projector was set by agreement with VASP, so a repeat in VASP isn't wholly independent.", "caveats": ["The learned potential treated Pr as La. DFT has Pr with its 4f shell in the core, so the edges leave out any 4f levels.", "By our own rule, a cell is partly crystallised if its cations' strongest Bragg peak is over half a perfect crystal's. Glassy ones have 0.15 to 0.4 of it, and some lie between.", "The hybrid's gaps of these glasses can miss those of real films by about 2 eV either way. Silica's is 9.9 eV against a measured 8.9 (Afanas'ev and Stesmans, 2000), and MgO's barriers on GaN are 2.3 eV for holes and 0.1 for electrons, against a measured 1.2 and 2.8 (Supardan and colleagues, 2019)."], "quench_ps": 14.1, "partly_crystallised": false, "density_g_cm3": 2.373, "optical_permittivity_zz": 2.194, "gap_ev": {"r2scan": 4.952, "hse06": 6.059, "dielectric_dependent_pbe0": 9.041, "dielectric_dependent_pbe0_with_vibrations": 8.706}, "cations": {"P": {"anions_around": 4.0, "median_bond_angstrom": 1.582}, "Pr": {"anions_around": 7.0, "median_bond_angstrom": 2.419}}, "largest_force_left_ev_angstrom": 0.408, "structure_from_learned_potential": {"lattice_angstrom": [[12.349, 0.0, 0.0], [0.0, 12.349, 0.0], [0.0, 0.0, 12.349]], "sites_fractional": [["P", 0.0866, 0.4566, 0.1095], ["O", 0.4377, 0.7231, 0.1962], ["P", 0.418, 0.6235, 0.2544], ["O", 0.9609, 0.4178, 0.4022], ["O", 0.6228, 0.3573, 0.9662], ["O", 0.008, 0.5277, 0.0393], ["O", 0.0603, 0.8902, 0.4097], ["O", 0.8924, 0.6954, 0.0765], ["O", 0.4503, 0.5567, 0.5521], ["P", 0.9984, 0.9657, 0.3047], ["O", 0.1581, 0.9759, 0.7037], ["O", 0.8084, 0.0896, 0.1707], ["O", 0.5461, 0.1981, 0.3387], ["O", 0.997, 0.9942, 0.5789], ["P", 0.5616, 0.0808, 0.3311], ["P", 0.3154, 0.1071, 0.0619], ["O", 0.8956, 0.5806, 0.286], ["O", 0.6343, 0.4538, 0.6521], ["P", 0.2017, 0.8485, 0.694], ["P", 0.4968, 0.8276, 0.7896], ["O", 0.9882, 0.6616, 0.8877], ["O", 0.7116, 0.7415, 0.99], ["O", 0.3064, 0.8513, 0.6387], ["O", 0.501, 0.9124, 0.5092], ["O", 0.482, 0.9498, 0.7494], ["O", 0.4207, 0.5109, 0.2091], ["O", 0.8077, 0.3442, 0.0579], ["P", 0.938, 0.6163, 0.9844], ["O", 0.3618, 0.3867, 0.7035], ["O", 0.7051, 0.6097, 0.1496], ["O", 0.4865, 0.6224, 0.3662], ["O", 0.4927, 0.4195, 0.4043], ["O", 0.6514, 0.2142, 0.1104], ["O", 0.9665, 0.8917, 0.2184], ["P", 0.6184, 0.9612, 0.5295], ["Pr", 0.4002, 0.3239, 0.2674], ["Pr", 0.4767, 0.5533, 0.7397], ["O", 0.314, 0.8834, 0.4119], ["O", 0.3195, 0.6475, 0.7982], ["O", 0.3892, 0.1405, 0.1507], ["O", 0.066, 0.1569, 0.6847], ["P", 0.0932, 0.0563, 0.6315], ["O", 0.4632, 0.3455, 0.0886], ["P", 0.9247, 0.459, 0.5193], ["O", 0.9808, 0.3793, 0.5989], ["O", 0.468, 0.153, 0.7333], ["O", 0.2768, 0.2265, 0.0039], ["O", 0.1623, 0.3516, 0.6783], ["O", 0.4437, 0.2933, 0.8941], ["P", 0.5403, 0.0605, 0.7345], ["P", 0.5113, 0.53, 0.4516], ["O", 0.8931, 0.972, 0.4032], ["O", 0.0499, 0.0722, 0.2997], ["P", 0.7139, 0.2864, 0.0201], ["P", 0.2063, 0.5351, 0.2822], ["O", 0.2735, 0.2292, 0.8026], ["O", 0.5024, 0.7501, 0.6998], ["P", 0.4958, 0.3817, 0.98], ["Pr", 0.9411, 0.6907, 0.6857], ["O", 0.9129, 0.8152, 0.543], ["P", 0.3985, 0.956, 0.4441], ["O", 0.3888, 0.0976, 0.9347], ["O", 0.3704, 0.0593, 0.5181], ["P", 0.6914, 0.7334, 0.8602], ["O", 0.627, 0.0643, 0.8271], ["O", 0.7934, 0.7589, 0.803], ["O", 0.2858, 0.6268, 0.3056], ["O", 0.0956, 0.5623, 0.3419], ["P", 0.7677, 0.6514, 0.0606], ["P", 0.0453, 0.41, 0.7148], ["O", 0.1705, 0.08, 0.5247], ["O", 0.1698, 0.5436, 0.1579], ["P", 0.2933, 0.7367, 0.8772], ["O", 0.4727, 0.4873, 0.9308], ["O", 0.2342, 0.0226, 0.0619], ["O", 0.1344, 0.3662, 0.0542], ["P", 0.7232, 0.0718, 0.9123], ["P", 0.2751, 0.3065, 0.6968], ["O", 0.7357, 0.199, 0.9266], ["P", 0.9624, 0.9079, 0.4865], ["P", 0.6969, 0.0948, 0.1367], ["P", 0.7065, 0.5165, 0.5787], ["O", 0.2142, 0.8236, 0.8209], ["O", 0.9555, 0.5737, 0.5284], ["O", 0.6091, 0.8364, 0.8518], ["O", 0.6395, 0.5469, 0.4714], ["P", 0.2749, 0.1457, 0.5038], ["O", 0.2617, 0.716, 0.9882], ["O", 0.7999, 0.4357, 0.5265], ["P", 0.982, 0.5058, 0.3095], ["O", 0.6304, 0.6322, 0.8382], ["O", 0.2851, 0.2036, 0.4011], ["O", 0.0636, 0.5289, 0.7111], ["O", 0.6034, 0.0515, 0.6221], ["P", 0.3493, 0.2122, 0.9025], ["O", 0.2946, 0.2208, 0.6046], ["O", 0.997, 0.3539, 0.8059], ["O", 0.764, 0.6116, 0.6245], ["O", 0.6384, 0.0352, 0.4237], ["O", 0.0161, 0.4259, 0.2134], ["O", 0.2389, 0.4227, 0.3098], ["O", 0.6104, 0.0443, 0.2186], ["O", 0.6656, 0.0361, 0.0244], ["O", 0.4098, 0.8131, 0.8772], ["O", 0.8191, 0.0134, 0.8821], ["O", 0.7007, 0.8825, 0.5533], ["O", 0.4569, 0.0105, 0.3397], ["O", 0.8186, 0.566, 0.971], ["O", 0.1059, 0.7854, 0.6548]]}, "structure_after_r2scan": {"lattice_angstrom": [[11.756, -0.171, 0.679], [-0.171, 12.677, -0.377], [0.679, -0.377, 12.039]], "sites_fractional": [["P", 0.1029, 0.5319, 0.0743], ["O", 0.4949, 0.7028, 0.2184], ["P", 0.4463, 0.6114, 0.2743], ["O", 0.9643, 0.4272, 0.3627], ["O", 0.6103, 0.2722, 0.9189], ["O", 0.0516, 0.6474, 0.0819], ["O", 0.1001, 0.8392, 0.4445], ["O", 0.9174, 0.7997, 0.0481], ["O", 0.4346, 0.5488, 0.5927], ["P", 0.077, 0.8982, 0.3219], ["O", 0.1936, 0.9451, 0.6593], ["O", 0.8385, 0.0514, 0.1208], ["O", 0.5431, 0.2034, 0.3054], ["O", 0.9967, 0.9644, 0.5983], ["P", 0.5664, 0.0906, 0.2977], ["P", 0.1827, 0.1929, 0.1192], ["O", 0.8755, 0.5928, 0.2983], ["O", 0.6267, 0.4469, 0.6697], ["P", 0.2203, 0.8218, 0.6828], ["P", 0.5216, 0.8133, 0.7837], ["O", 0.0071, 0.6697, 0.8867], ["O", 0.699, 0.7715, 0.027], ["O", 0.3375, 0.804, 0.6328], ["O", 0.5113, 0.9239, 0.4732], ["O", 0.555, 0.9097, 0.7074], ["O", 0.4504, 0.5002, 0.2233], ["O", 0.7988, 0.3595, 0.9725], ["P", 0.9637, 0.6866, 0.0045], ["O", 0.3328, 0.3846, 0.7363], ["O", 0.7607, 0.778, 0.221], ["O", 0.4805, 0.6104, 0.3995], ["O", 0.4742, 0.4133, 0.4312], ["O", 0.7081, 0.2013, 0.0748], ["O", 0.0613, 0.8146, 0.2354], ["P", 0.6295, 0.982, 0.49], ["Pr", 0.3918, 0.328, 0.2815], ["Pr", 0.4634, 0.5426, 0.7818], ["O", 0.3224, 0.8733, 0.3965], ["O", 0.318, 0.6622, 0.8466], ["O", 0.2715, 0.1922, 0.1964], ["O", 0.0633, 0.0918, 0.7499], ["P", 0.0962, 0.0233, 0.6519], ["O", 0.4797, 0.3026, 0.0946], ["P", 0.9342, 0.4516, 0.4942], ["O", 0.9941, 0.3628, 0.5476], ["O", 0.4221, 0.0704, 0.7446], ["O", 0.2262, 0.3034, 0.0378], ["O", 0.1381, 0.3261, 0.6736], ["O", 0.4051, 0.239, 0.9125], ["P", 0.5369, 0.0322, 0.7167], ["P", 0.4986, 0.5213, 0.4819], ["O", 0.9444, 0.9244, 0.4002], ["O", 0.1439, 0.9977, 0.3139], ["P", 0.7328, 0.2632, 0.9611], ["P", 0.2141, 0.5469, 0.2697], ["O", 0.218, 0.2386, 0.8304], ["O", 0.5309, 0.7136, 0.7161], ["P", 0.4929, 0.3224, 0.9746], ["Pr", 0.9434, 0.6641, 0.6959], ["O", 0.9072, 0.7893, 0.5617], ["P", 0.4007, 0.9575, 0.4208], ["O", 0.2343, 0.1245, 0.9952], ["O", 0.3628, 0.0566, 0.5056], ["P", 0.6809, 0.7247, 0.9023], ["O", 0.6188, 0.0768, 0.8048], ["O", 0.795, 0.7194, 0.8368], ["O", 0.3017, 0.6291, 0.306], ["O", 0.0918, 0.5894, 0.3167], ["P", 0.7936, 0.7504, 0.1047], ["P", 0.0022, 0.3677, 0.6861], ["O", 0.1531, 0.0933, 0.547], ["O", 0.2137, 0.5519, 0.1372], ["P", 0.2904, 0.7727, 0.8934], ["O", 0.4764, 0.4263, 0.9322], ["O", 0.0599, 0.1872, 0.1427], ["O", 0.119, 0.477, 0.9657], ["P", 0.7356, 0.0543, 0.8539], ["P", 0.2497, 0.2995, 0.717], ["O", 0.7836, 0.171, 0.8754], ["P", 0.9795, 0.8702, 0.5033], ["P", 0.729, 0.0799, 0.0912], ["P", 0.7034, 0.5078, 0.5884], ["O", 0.2105, 0.8297, 0.8175], ["O", 0.975, 0.5595, 0.5219], ["O", 0.6163, 0.8266, 0.867], ["O", 0.6349, 0.5347, 0.4874], ["P", 0.2713, 0.1474, 0.5207], ["O", 0.2522, 0.7946, 0.011], ["O", 0.802, 0.4299, 0.5209], ["P", 0.9755, 0.5289, 0.2878], ["O", 0.6008, 0.6322, 0.9052], ["O", 0.2838, 0.2195, 0.4301], ["O", 0.0039, 0.4813, 0.7235], ["O", 0.5973, 0.063, 0.5968], ["P", 0.2736, 0.2281, 0.9392], ["O", 0.3017, 0.2066, 0.6346], ["O", 0.927, 0.2863, 0.7347], ["O", 0.7641, 0.6018, 0.6331], ["O", 0.6442, 0.0608, 0.3889], ["O", 0.017, 0.4742, 0.167], ["O", 0.225, 0.4366, 0.3003], ["O", 0.6225, 0.0494, 0.1797], ["O", 0.6884, 0.0243, 0.9791], ["O", 0.4114, 0.8439, 0.8581], ["O", 0.8103, 0.9799, 0.7896], ["O", 0.7239, 0.9154, 0.4988], ["O", 0.4578, 0.0163, 0.3124], ["O", 0.8432, 0.6344, 0.0552], ["O", 0.118, 0.7569, 0.655]]}, "run_times": ["r²SCAN and HSE06 on the channel's crystal in our DFT code (4 atoms): 11 s on 16 vCPUs (Intel Xeon).", "melt, quench and vibrations of the glass with PET-MAD, 6 runs (109 atoms): 1,444 to 2,428 s each on 4 vCPUs (AMD EPYC, Intel Xeon).", "r²SCAN relaxation of the glass in our DFT code, 6 runs (109 atoms): 624 to 839 s each on 16 vCPUs (Intel Xeon).", "levels of the glass in our DFT code, once with HSE06 and twice with dielectric-dependent PBE0, 6 runs (109 atoms): 352 to 709 s each on 16 vCPUs (Intel Xeon).", "melt and quench of the insulator on the channel with PET-MAD, 10 runs (286 atoms): 937 to 1,211 s each on 16 vCPUs (AMD EPYC, Intel Xeon).", "r²SCAN relaxation of the stack in our DFT code, 10 runs (376 atoms): 706 to 2,270 s each on 16 vCPUs (Intel Xeon)."]}